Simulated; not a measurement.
{"formula": "LiCuBr2", "space_group": "I-42d", "property": "relaxed structure and formation energy", "method": {"name": "r²SCAN", "program": "dft", "known_error": "On oxides and halides in our tests, it missed measured formation enthalpies by 0.07 eV per atom and volumes by 1% on average. Its competing phases and elements may have used any of our builds. Put on one zero, their energies agreed within 0.13 meV per atom in nine of ten, but about one magnetic run in fifty ended in another state."}, "notes": ["A learned potential took the relaxation's first steps, and DFT finished it. No distortion of lower symmetry was looked for, except any that an order of spins or orbitals brings, so the crystal may be unstable against one.", "The hull is built from a list of measured and predicted phases of these elements, in the same method. Most of those were relaxed by a learned potential and then loosely by DFT, which in a few left the potential's cell as it was.", "In our tests the cohesive energies of 22 transition metals missed by 0.4 eV per atom on average, and a compound carries its elements' errors in proportion.", "The formation energy is relative to bcc Li, fcc Cu and solid Br₂.", "Our list of phases has no other structure of this formula, so none was compared.", "r²SCAN binds monovalent Cu in halides too weakly against divalent Cu and the metal, by 0.3 to 0.5 eV for each Cu atom in our tests against measurement. So it makes the real CuCl, CuBr and CuI unstable, and halides with less Cu too stable.", "r²SCAN puts Cu's and Ag's filled d levels too high, so such a compound's gap is typically 1 to 2 eV too narrow, and can close."], "structure": {"cell": {"a": 5.739, "c": 11.521}, "sites": [["Li", "4a", 0, 0, 0], ["Cu", "4b", 0, 0, 0.5], ["Br", "8d", 0.2601, 0.25, 0.125]], "relaxed_in": "r²SCAN", "before_relaxation": {"source": "a calculated one from the Alexandria database", "space_group": "I-42d", "cell": {"a": 5.801, "c": 11.614}, "sites": [["Li", "4a", 0, 0, 0], ["Cu", "4b", 0, 0, 0.5], ["Br", "8d", 0.2606, 0.25, 0.125]]}}, "values": {"formation_energy_eV_per_atom": -1.03, "energy_above_hull_meV_per_atom": 30, "cohesive_energy_eV_per_atom": 3.06, "band_gap_eV": 2.18, "gap_is_direct": true, "least_direct_gap_eV": 2.18, "density_g_per_cm3": 4.03, "volume_Å3_per_atom": 23.72, "magnetic_order": "none", "dimensions_of_bonding": 3, "is_polar": false, "nearest_neighbours_Å": {"Cu–Br": 2.46, "Li–Br": 2.52}, "neighbours": {"Li": "4 Br at 2.52 Å [LiBr₄ tetrahedron]", "Cu": "4 Br at 2.46 Å [CuBr₄ tetrahedron]", "Br": "2 Cu at 2.46 Å and 2 Li at 2.52 Å"}, "lowest_mixture_of_other_formulas": [{"formula": "LiBr", "space_group": "P6_3mc", "share_of_atoms": 0.5, "formation_energy_eV_per_atom": -1.743, "structure_is_from": "the Materials Project"}, {"formula": "Cu3Br4", "space_group": "P-43m", "share_of_atoms": 0.438, "formation_energy_eV_per_atom": -0.432, "structure_is_from": "OQMD"}, {"formula": "Cu", "share_of_atoms": 0.062}], "energy_above_that_mixture_meV_per_atom": 30}, "notes_on_the_results": {"notes": ["Through its 4 Br, Li shares corners with 4 Li (Li–Br–Li 107°) and 8 Cu. Through its 4 Br, Cu shares corners with 8 Li and 4 Cu (Cu–Br–Cu 112°).", "The LiBr in the mixture lies 7 meV per atom below its usual form, which is in space group Fm-3m (COD 9008664).", "The relaxed crystal is itself among the listed phases, one from Alexandria.", "No moments survive from a start with parallel spins.", "The band gap is direct, at Γ."]}, "run_times": {"relaxation_and_ground_state": ["The learned potential PET-MAD, first guess at the structure, which DFT may not use (8 atoms): 9 s on 4 vCPUs (Intel Xeon).", "r²SCAN single point, 2 runs (8 atoms): 13 s (200 k-points) and 17 s (75 k-points, spin-polarised) on 4 vCPUs (Intel Xeon).", "r²SCAN relaxation (8 atoms, 75 k-points, 3 steps): 12 s on 4 vCPUs (Intel Xeon).", "r²SCAN single point with band energies, 2 runs (8 atoms, 75 k-points): 8 s (bands at 3 k-points) and 16 s (bands at 49 k-points) on 4 vCPUs (Intel Xeon).", "Together these used 5.0 vCPU-minutes."]}}